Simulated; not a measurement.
{"formula": "BaS", "space_group": "Fm-3m", "property": "relaxed structure and ground state", "method": {"name": "vdW-DF2", "program": "VASP 6.6.1", "in_general": "The crystal is relaxed with density functional theory in VASP, a plane-wave PAW code, using vdW-DF2, a nonlocal van der Waals functional, with spin. DFT starts from a learned potential's guess (PET-MAD or PET-OMat) where that lies near the starting structure, and from the starting structure too where the guess goes far. A few collinear magnetic orders are tried wherever a moment survives, and the relaxation keeps the starting symmetry unless such an order lowers it. All this is at 0 K, for perfectly ordered crystals, without zero-point energy, spin–orbit coupling or a Hubbard U. VASP gives the energies, forces and stresses, and our own optimiser moves the atoms and the cell, with the stress corrected for the finite cutoff."}, "values": {"volume_Å3_per_atom": 34.94, "density_g_per_cm3": 4.02, "formation_energy_eV_per_atom": -2.371, "band_gap_eV": 2.27, "least_direct_gap_eV": 2.41, "magnetic_order": "none"}, "structure": {"cell": {"a": 6.539}, "sites": [["Ba", "4a", 0, 0, 0], ["S", "4b", 0.5, 0.5, 0.5]], "relaxed_in": "vdW-DF2", "starting_structure": "a measured one from the Crystallography Open Database", "before_relaxation": {"space_group": "Fm-3m", "cell": {"a": 6.388}, "sites": [["Ba", "4a", 0, 0, 0], ["S", "4b", 0.5, 0.5, 0.5]]}}, "measured": ["Measured at an unlisted temperature: a = 6.388 Å (Wyckoff, Crystal Structures, volume 1, 1963; COD 9008600). The relaxed volume is 7.3% larger."], "notes_on_the_results": {"notes": ["Relaxed BaS: space group Fm-3m, 2 atoms in the primitive cell, 34.94 Å³ per atom, 4.02 g/cm³", "Neighbours: Ba has 6 S at 3.27 Å [BaS₆ octahedron]. S has 6 Ba at 3.27 Å.", "Formation energy: −2.371 eV per atom, from bcc Ba (space group Im-3m) and orthorhombic S₈ (space group Fddd).", "Magnetism: no moments survive from a start with parallel spins.", "Band gap (vdW-DF2): 2.27 eV, indirect, from Γ to X. The least direct gap is 2.41 eV, at X."]}, "run_times": {"this_calculation": ["VASP, vdW-DF2 single point, 2 runs (2 atoms): 15 s (4×4×4 k-mesh, spin-polarised, light settings) and 19 s (7×7×7 k-mesh) on 16 vCPUs (AMD EPYC).", "The learned potential PET-OMat, finite-difference Hessian to precondition DFT's relaxation (2 atoms): 8 s on 4 vCPUs (AMD EPYC).", "VASP, vdW-DF2 relaxation (2 atoms, 4×4×4 k-mesh, 3 steps): 78 s on 16 vCPUs (AMD EPYC).", "VASP, vdW-DF2 single point with band energies (2 atoms, 5×5×5 k-mesh, bands at 66 k-points): 26 s on 16 vCPUs (AMD EPYC).", "Together these used 37 vCPU-minutes."]}}